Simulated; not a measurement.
{"formula": "Mg2Cu2Zn", "space_group": "Immm", "property": "orbital make-up of the electronic states", "method": {"name": "r²SCAN, with Löwdin's projections of the states", "program": "our DFT code", "known_error": "In our tests on 61 crystals, our DFT code and VASP agreed within 0.05 eV on a centre and 1 point on a share nine times in ten, but another choice of orbitals often changes a share by 10 to 60% of itself, and typically moves a centre by 0.1 eV, or by 0.3 for an early metal's d and 0.7 for a metal's p."}, "notes": ["Our DFT code projects the states on free atoms' orbitals, made orthogonal by Löwdin's method, and our own script averages over energy, so counts and shares are approximate.", "A shell's centre is the mean energy of the middle 80% of its filled states, over all its element's atoms, and its marks are the means around their 10% and 90% points. Its count includes its share of the bonds, so a formally empty shell has one too.", "In our tests against measurement (in arXiv:1505.05245 and arXiv:2007.11150), r²SCAN put the d states of Zn and Cd 1.6 to 3.2 eV too high.", "Energies are from the Fermi level, and states are counted down to −12 eV, or −17 for Zn 3d. A shell may have gaps between its marks, so its centre is a mean and needn't be a level. Weight in a distant band can pull a mark far out, and the centre too.", "Densities of states are of both spins, and are converged to about 5%, except beside narrow peaks and in dips. Those at the Fermi level are averaged over about 0.1 eV, so beside a steep edge they take in its tail."], "caution": "Some of these results are doubtful; see the notes after them.", "structure": {"cell": {"a": 4.05, "b": 5.076, "c": 7.734}, "sites": [["Mg", "4i", 0, 0, 0.3059], ["Cu", "4g", 0, 0.2622, 0], ["Zn", "2b", 0, 0.5, 0.5]], "relaxed_in": "r²SCAN", "starting_structure": "a calculated one from the Alexandria database"}, "values": {"filled_shells": {"Cu 3d": {"electrons_per_atom": 9.8, "centre_eV": -3.31, "lower_mark_eV": -4.1, "upper_mark_eV": -2.6}, "Zn 3d": {"electrons_per_atom": 10.0, "centre_eV": -7.49, "lower_mark_eV": -7.7, "upper_mark_eV": -7.3}}, "states_at_the_fermi_level_per_eV_per_atom": 0.34, "mean_states_per_eV_per_atom_in_ranges_from_the_fermi_level": {"−1.5 to 0 eV": 0.34, "−0.3 to 0 eV": 0.37, "0 to 0.3 eV": 0.32, "0 to 1.5 eV": 0.28}, "shares_at_the_fermi_level_percent": {"Cu 3d": 8, "the rest": 91}, "states_at_the_fermi_level_per_eV_per_atom_of_its_element": {"Cu 3d": 0.07, "Zn 3d": 0.007}}, "ground_state": {"method": "r²SCAN", "program": "our DFT code", "energy_above_hull_meV_per_atom": 65, "magnetic_order": "none"}, "notes_on_the_results": {"notes": ["Within 1.5 eV of the Fermi level the density of states, per eV and atom and averaged over about 0.1 eV, is highest (0.38) at −0.25 eV. Within 1.5 eV of the Fermi level it is lowest (0.25) at +1.30 eV.", "The rest of the states lies in shells that aren't named, such as most elements' outer s, or in no orbital, as between the atoms. At the Fermi level it is so large that the named shells are a poor description. Most metals' empty p shells aren't projected on, so their neighbours' counts and shares take in part of that weight."]}, "run_times": {"this_property": ["Our DFT code, r²SCAN single point with density of states (5 atoms, 11×11×11 k-mesh, 21×21×21 k-mesh for the density of states): 32 s on 16 vCPUs (Intel Xeon)."]}}